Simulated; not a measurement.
{"formula": "MnCo4Al5", "space_group": "P4/mmm", "property": "magnetic moments under pressure", "method": {"name": "r²SCAN, from cells of slightly less and more volume with the shape and atoms relaxed, at 0 K", "program": "dft", "known_error": "In our tests of r²SCAN on three strongly magnetic metals, the net moment's fall with pressure was within 12% of the measured one in two of them, but three times too small in YFe₂, and in 29 crystals whose d ln m/d ln V was 1 or more, another meta-GGA found no magnetic order in half, and typically differed by a factor of two in the rest."}, "notes": ["The remaining notes are on the crystal's structure and ground state.", "r²SCAN puts the magnetic metals Cr, Fe and Co too low in energy beside many of their compounds, so one that has been made can seem unstable, most of all where that element is among its competing phases.", "r²SCAN can give a metal moments that are too large, or that the real one lacks, and can choose the wrong order."], "structure": {"cell": {"a": 2.855, "c": 14.416}, "sites": [["Mn", "1a", 0, 0, 0], ["Co", "2g", 0, 0, 0.2081], ["Co", "2g", 0, 0, 0.403], ["Al", "1d", 0.5, 0.5, 0.5], ["Al", "2h", 0.5, 0.5, 0.1136], ["Al", "2h", 0.5, 0.5, 0.306]], "relaxed_in": "r²SCAN", "starting_structure": "a calculated one from the Alexandria database"}, "values": {"log_moment_slope_with_log_volume": 3.11, "hydrostatic_bulk_modulus_GPa": 148}, "ground_state": {"method": "r²SCAN", "program": "dft", "energy_above_hull_meV_per_atom": 10, "magnetic_order": "antiferromagnetic"}, "notes_on_the_results": {"notes": ["With 2% less and more volume (steps of 0.02 in ln V), and the shape and atoms relaxed, in the same magnetic order, the pressure changes by +3.17 and −2.76 GPa, which is a bulk modulus of 148 GPa. Each 1% of volume changes a by 0.35% and c by 0.31%.", "The integral of the spin density's size, which is 0.60 μB per atom, changes by −5.93% when squeezed and by +6.53% when stretched, so d ln m/d ln V is 3.11."]}, "run_times": {"this_property": ["r²SCAN relaxation in a fixed cell, 5 runs (20 atoms, 392 k-points, spin-polarised): from 25 s (2 steps) to 56 s (4 steps) on 16 vCPUs (AMD EPYC), summing to 3.1 min."]}}